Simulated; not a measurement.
{"formula": "MoIrP", "space_group": "Pnma", "property": "relaxed structure and formation energy", "method": {"name": "r²SCAN", "program": "our DFT code", "known_error": "On compounds other than oxides and halides in our tests, it missed measured formation enthalpies by 0.06 eV per atom and volumes by 1.6% on average. Its competing phases and elements may have used any of our builds. Put on one zero, their energies agreed within 0.13 meV per atom in nine of ten, but about one magnetic run in fifty ended in another state."}, "notes": ["A learned potential took the relaxation's first steps, and DFT finished it. No distortion of lower symmetry was looked for, except any that an order of spins or orbitals brings, so the crystal may be unstable against one.", "The values with spin–orbit coupling rest on a further run, with no atom moved. All the others leave it out. In our tests on six compounds, our DFT code and VASP differed by 0.01 eV per atom on average in the coupling's effect on the formation energy.", "The hull is built from a list of measured and predicted phases of these elements, in the same method. Most of those were relaxed by a learned potential and then loosely by DFT, which in a few left the potential's cell as it was.", "In our tests the cohesive energies of 22 transition metals missed by 0.4 eV per atom on average, and a compound carries its elements' errors in proportion.", "The formation energy is relative to bcc Mo, fcc Ir and black P (measured enthalpies usually start from red P or else from white P, which lies higher).", "Our list of phases has no other structure of this formula, so none was compared."], "caution": "Some of these results are doubtful; see the notes after them.", "values": {"formation_energy_eV_per_atom": -0.547, "energy_above_hull_meV_per_atom": 47, "cohesive_energy_eV_per_atom": 5.93, "band_gap_eV": 0.0, "states_at_fermi_level_per_eV_per_atom": 0.19, "unenhanced_sommerfeld_coefficient_mJ_per_K2_per_mol_of_atoms": 0.45, "density_g_per_cm3": 12.76, "volume_Å3_per_atom": 13.85, "magnetic_order": "none", "formation_energy_with_spin_orbit_eV_per_atom": -0.532, "band_gap_with_spin_orbit_eV": 0.0, "states_at_fermi_level_with_spin_orbit_per_eV_per_atom": 0.2, "dimensions_of_bonding": 3, "is_polar": false, "nearest_neighbours_Å": {"Ir–P": 2.26, "Mo–P": 2.3}, "neighbours": {"Mo": "5 P (1 at 2.30, 2 at 2.64 and 2 at 2.84 Å), 6 Ir at 2.86 to 2.96 Å and 4 Mo (2 at 3.00 and 2 at 3.26 Å)", "Ir": "4 P (1 at 2.26, 1 at 2.33 and 2 at 2.48 Å), 2 Ir at 2.77 Å and 6 Mo at 2.86 to 2.96 Å [IrP₄ tetrahedron, angles 101 to 115°]", "P": "4 Ir (1 at 2.26, 1 at 2.33 and 2 at 2.48 Å) and 5 Mo (1 at 2.30, 2 at 2.64 and 2 at 2.84 Å)"}, "lowest_mixture_of_other_formulas": [{"formula": "MoIr2", "space_group": "Pnma", "share_of_atoms": 0.4, "formation_energy_eV_per_atom": -0.361, "structure_is_from": "Alexandria"}, {"formula": "MoP", "space_group": "P-6m2", "share_of_atoms": 0.4, "formation_energy_eV_per_atom": -0.709, "structure_is_from": "the Materials Project"}, {"formula": "IrP2", "space_group": "P2_1/c", "share_of_atoms": 0.2, "formation_energy_eV_per_atom": -0.829, "structure_is_from": "the Materials Project"}], "energy_above_that_mixture_meV_per_atom": 47}, "structure": {"cell": {"a": 6.009, "b": 3.973, "c": 6.96}, "sites": [["Mo", "4c", 0.0356, 0.25, 0.1587], ["Ir", "4c", 0.1352, 0.25, 0.5755], ["P", "4c", 0.2502, 0.25, 0.8853]], "relaxed_in": "r²SCAN", "before_relaxation": {"source": "a calculated one from the Alexandria database", "space_group": "Pnma", "cell": {"a": 6.01, "b": 4.003, "c": 7.034}, "sites": [["Mo", "4c", 0.034, 0.25, 0.1606], ["Ir", "4c", 0.135, 0.25, 0.5763], ["P", "4c", 0.2477, 0.25, 0.8862]]}}, "notes_on_the_results": {"notes": ["The states at the Fermi level are averaged over about 0.1 eV. Its bands overlap so little that this average may be what gives it most of them, so they and the Sommerfeld coefficient are only rough.", "Through its 5 P, Mo shares edges with 6 Mo and 6 Ir, and corners with 8 Mo (Mo–P–Mo 135 to 139°) and 8 Ir. Through its 4 P, Ir shares edges with 6 Mo and 2 Ir, and corners with 8 Mo and 8 Ir (Ir–P–Ir 106 to 126°).", "The relaxed crystal is itself among the listed phases, one built by analogy with a form of MoCoP.", "No lower state came from starting with parallel spins.", "It has no gap, as the valence and conduction bands overlap, by at least 0.20 eV.", "With spin–orbit coupling it has no gap, as the valence and conduction bands overlap by at least 0.12 eV. Without it there is none, as they overlap by at least 0.20 eV. The two overlaps come from different k-points, so a change in them needn't all be the coupling's.", "Its bands, in r²SCAN, touch or overlap only slightly, and that functional can close a real gap."]}, "run_times": {"relaxation_and_ground_state": ["The learned potential PET-MAD, first guess at the structure, which DFT may not use (12 atoms): 16 s on 4 vCPUs (AMD EPYC).", "Our DFT code, r²SCAN single point, 5 runs (12 atoms): from 8 s (200 k-points, light settings) to 19 s (540 k-points) on 4 vCPUs (AMD EPYC), summing to 71 s.", "Our DFT code, r²SCAN relaxation (12 atoms, 224 k-points, 7 steps): 9 s on 16 vCPUs (AMD EPYC).", "Our DFT code, r²SCAN single point with band energies, 2 runs (12 atoms, 280 k-points): 15 s (bands at 246 k-points) and 18 s (bands at 741 k-points) on 16 vCPUs (AMD EPYC).", "Our DFT code, r²SCAN single point with band energies, 2 runs (12 atoms, 280 k-points): 14 s (bands at 15 k-points) and 15 s (bands at 19 k-points) on 4 vCPUs (AMD EPYC).", "Our DFT code, r²SCAN single point with density of states (12 atoms, 128 k-points, 1,024-point k-mesh for the density of states): 10 s on 16 vCPUs (AMD EPYC).", "Our DFT code, r²SCAN+SOC single point with density of states (12 atoms, 128 k-points, 1,024-point k-mesh for the density of states): 38 s on 16 vCPUs (AMD EPYC).", "Our DFT code, r²SCAN+SOC single point with band energies (12 atoms, 128 k-points, bands at 15 k-points): 17 s on 16 vCPUs (AMD EPYC).", "Together these used 36 vCPU-minutes."]}}